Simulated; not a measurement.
{"formula": "BaRu2O6", "space_group": "P-31m", "property": "barrier to an ion's migration", "of": {"ion": "Ba", "charge": 2, "mechanism": "vacancy", "path": "the easiest"}, "method": {"name": "HSE06 in a supercell, on paths from nudged elastic bands in the learned potential PET-OMat", "program": "The DFT code, with UPET 0.3.1 and ASE 3.30 for the paths", "known_error": "In our tests on 21 barriers of charged defects in insulators, nearly all of them vacancies, HSE06 missed the measured one by 0.16 eV on average and was too low in 17, where r²SCAN missed by 0.13 eV; none of those tests was on a magnet."}, "notes": ["The barrier is the least energy, above the lowest form of one isolated vacancy, at which the hops that were found join into an endless path. The energy to make the vacancy, its binding to other defects, and zero-point motion are left out.", "The supercell has 54 atoms and repeats every 9.1 Å, with the crystal's lattice held. The vacancy is made by removing Ba²⁺, against a uniform background charge, so no polaron goes with it. The lattice is r²SCAN's, and HSE06's own could give another barrier. The potential has no notion of charge, so its own energies may be those of another charge.", "The potential's own figures come from structures that the learned potential PET-OMat relaxed and DFT didn't. The potential was trained on PBE, and has no notion of charge.", "HSE06 samples the supercell's whole zone with a mesh of 9 k-points.", "Within one search, any second potential only recalculates the energies, with no atom moved, and its figures aren't given here.", "The search follows a limited number of forms and hops, and can miss a lower path.", "Fixed settings of the search for hops, unless a run says otherwise: BFGS relaxes the defect's forms to 0.015 eV/Å or for 150 steps, whichever comes first. Each hop is first relaxed halfway along, in up to 5 of the roomiest ways past the atoms in between. Only hops that may bear on a barrier, and a few more, get a band, by one of those ways. Another way gets one only if its middle lies below that band's top, so a lower way can be missed. A band starts with 5 to 9 images between its ends, and has springs of 1 eV/Å² and the improved tangent. FIRE moves it to 0.3 eV/Å or for 25 steps, and then, with its top image climbing and looser limits for the others, to 0.04 eV/Å or for 80 steps. A band that passes a resting place is split there. A top image that hasn't settled is then moved on its own, by BFGS. A hop is given up if its ends relax to other places, if over 0.12 eV/Å is left on its top image, or if an atom jumps over 2.2 Å between images. In a larger cell BFGS relaxes each form and saddle to 0.01 eV/Å or for 110 steps, with a saddle kept from moving along its unstable mode, or along its band if none is found. It counts as lost there if its fastest atom's distance to one of its 4 nearest neighbours changes by over 0.3 Å. Any band still running 120 minutes into the search is stopped, and so is any relaxation at 180 minutes.", "Fixed settings of the denser bands in PET-OMat: up to 12 hops that still have no saddle, and may decide the easiest path or the barrier that was asked for, get such bands from two starts, and keep the lower. Those have 7 to 35 images between their ends, whatever number the run has set, and springs of 5 eV/Å². FIRE moves them whole for up to 250 steps, and only then do their top images climb, by BFGS. They are given up 220 minutes into the search, and in this potential the search's other two limits on time are 180 minutes longer than usual.", "Fixed settings of DFT's correction of a hop: it takes up to 10 quasi-Newton steps, which start from the potential's force constants and move no atom over 0.2 Å. They end once the next is predicted to change the energy by under 0.02 eV, or 0.06 after the last that is allowed, and that change is added. A saddle whose first forces reach 0.15 eV/Å (rms) is also tested by a step off it, if any step is left. HSE06 takes its own such steps after the semilocal functional's, from that one's geometry and force constants wherever it has settled the cell.", "The remaining notes are on the crystal's structure and ground state.", "r²SCAN can choose the wrong magnetic order, or give one to a crystal that really has none."], "caution": "Some of these results are doubtful; see the notes after them.", "structure": {"cell": {"a": 5.248, "c": 5.636}, "sites": [["Ba", "1a", 0, 0, 0], ["Ru", "2d", "1/3", "2/3", 0.5], ["O", "6k", 0.385, 0, 0.3123]], "relaxed_in": "r²SCAN", "starting_structure": "a calculated one from the Open Quantum Materials Database"}, "values": {"barrier_eV": 2.28, "path_crosses_the_crystal": "in the ab plane", "hops_calculated_in_DFT": [{"between": "two Ba sites", "length_Å": 5.25, "direction": "along a", "saddle_above_the_lowest_form_eV": 2.28}], "neighbours_of_the_moving_ion": {"at_the_limiting_saddle": "2 O at 2.40 Å, 4 more O at 2.87 to 2.90 Å and 4 Ru at 3.42 Å", "nearest_other_atom_there": "O at 3.50 Å", "nearest_O_there_had_they_not_moved": "1.86 Å", "nearest_O_when_it_is_on_its_lattice_site": "6 at 2.68 Å"}, "by_the_learned_potential_alone": {"barrier_without_size_correction_eV": null, "energies_along_the_limiting_hop_without_size_correction_eV": [0.0, 0.32, 1.08, 1.59, 1.86, 1.93, 1.87, 1.61, 1.1, 0.29, 0.0], "limiting_hop_bows_by_Å": 0.1}}, "ground_state": {"method": "r²SCAN", "program": "dft", "energy_above_hull_meV_per_atom": 0, "magnetic_order": "antiferromagnetic"}, "notes_on_the_results": {"notes": ["The barrier isn't corrected for the strain between the defect and its periodic copies, which is often worth 0.1 eV. The potential's correction, from a cell of 324 atoms (15.7 Å), wasn't applied, since its energies shift there against each other by up to 0.38 eV, which is more than strain would explain, so the cell's size may matter more than usual. With the larger cell's energies, the potential's own barrier would go from 1.93 to 1.55 eV. No elastic band was run there, and its forms and saddles were only relaxed again, so one of them may have turned into another. By a sum over point charges, the charge's interaction with its copies makes the barrier too high by about 3.0 eV divided by the static permittivity, which wasn't calculated.", "For comparison, r²SCAN by the DFT code puts the limiting saddle 2.15 eV above the same form of the vacancy, in the same supercell, where HSE06 has 2.28.", "The supercell's net moment is 0.0 μB with the vacancy at rest, and 0.0 at the saddle. Each was started from one pattern of spins, and other states of the spins or orbitals, which weren't searched, could shift the barrier.", "On the vacancy as r²SCAN had relaxed it, HSE06 found forces of 0.23 eV/Å (rms), and took 1 step, which moved atoms by up to 0.02 Å. On the saddle as r²SCAN had relaxed it, HSE06 found forces of 0.26 eV/Å (rms), and took 1 step, which moved atoms by up to 0.04 Å.", "Of 2 candidate hops, the potential has a finished band for each. With no correction for the cell's size, it has the limiting hop's top at 1.93 eV. The lowest hop that this calculation left to the potential is one of 5.64 Å along c, with its top at 4.45 eV.", "The potential's own barrier has no value, since the top of a hop that may decide the barrier changes from 1.93 to 1.55 eV between supercells of 54 and 324 atoms. Taken as they stand, its energies give 1.93 eV in this supercell. PET-OMat takes no spins as input, and learned mostly from parallel ones.", "The remaining notes are on the crystal's structure and ground state.", "Without a U, the gap in r²SCAN of a compound with moments on an open d shell can be several times too narrow.", "The ground state leaves out spin–orbit coupling, which is strong on Ru, and can change or remove the moments, and with them the order and any gap."]}, "run_times": {"this_property": ["PBEsol+U single point (9 atoms, 3×3×3 k-mesh, spin-polarised): 6 s on 4 vCPUs (Intel Xeon Platinum 8259CL).", "HSE06 single point, 7 runs (spin-polarised): from 25 s (9 atoms, 81 k-points) to 2.8 min (53 atoms, 9 k-points, charged cell) on 16 vCPUs (AMD EPYC), summing to 13 min.", "r²SCAN single point (9 atoms, 81 k-points, spin-polarised): 10 s on 4 vCPUs (Intel Xeon Platinum 8488C).", "The learned potential PET-OMat, relaxations and nudged elastic bands for a vacancy's hops, then single points of the smaller cell in MACE-MPA-0 (53 atoms, at least 2 paths, minima and saddles relaxed again with 323 atoms): 3.4 min on 16 vCPUs (AMD EPYC).", "The learned potential PET-OMat, finite-difference Hessian to precondition DFT's steps, 2 runs (53 atoms): 42 s each on 4 vCPUs (AMD EPYC).", "r²SCAN single point, 2 runs (53 atoms, 9 k-points, spin-polarised, charged cell): 43 to 49 s each on 4 vCPUs (AMD EPYC).", "r²SCAN single point, 3 runs (53 atoms, 9 k-points, spin-polarised, charged cell): 26 to 30 s each on 16 vCPUs (AMD EPYC), summing to 85 s.", "Together these used 4.9 vCPU-hours."]}}